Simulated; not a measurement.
{"formula": "Na2LiSrBr5", "space_group": "Cmc2_1", "property": "effective masses", "method": {"name": "r²SCAN+rVV10 without spin–orbit coupling or phonons, as the bare bands' conductivity masses, averaged over each edge's carriers at 300 K", "program": "The DFT code and BoltzTraP2 26.3.1", "known_error": "In our tests against HSE06 with spin–orbit coupling, r²SCAN's mean masses were 8% off for the electrons of 12 semiconductors and 13% off for the holes of nine, which were mostly too light."}, "notes": ["A carrier's mass is the harmonic mean over directions.", "The distance to the next band is the least at one k-point, among the states within 0.1 eV of the edge.", "The remaining notes are on the crystal's structure and ground state.", "The gap of a halide in r²SCAN+rVV10 is typically 25 to 35% too narrow, by our tests."], "caution": "The crystal's structure or ground state is in some doubt; see the notes after the results.", "values": {"electron_mass_mₑ": 0.37, "electron_masses_by_direction_mₑ": {"along c": 0.37, "along a": 0.38, "along b": 0.38}, "electron_density_of_states_mass_mₑ": 0.37, "effective_density_of_conduction_states_at_300_K_per_cm3": 5.6e+18, "conduction_bottom_at": "Γ", "distance_to_the_next_conduction_band_eV": 0.6, "hole_mass_mₑ": 2.5, "hole_masses_by_direction_mₑ": {"along c": 1.9, "along a": 2.2, "along b": 4.5}, "hole_density_of_states_mass_mₑ": 2.3, "effective_density_of_valence_states_at_300_K_per_cm3": 8.8e+19, "valence_top_at": "Γ", "distance_to_the_next_valence_band_eV": 0.0}, "structure": {"cell": {"a": 4.239, "b": 19.241, "c": 12.911}, "sites": [["Na", "4a", 0, 0.0721, 0], ["Na", "4a", 0, 0.1064, 0.323], ["Li", "4a", 0, 0.4362, 0.227], ["Sr", "4a", 0, 0.2105, 0.6155], ["Br", "4a", 0, 0.0509, 0.6288], ["Br", "4a", 0, 0.3085, 0.2784], ["Br", "4a", 0, 0.3049, 0.952], ["Br", "4a", 0, 0.367, 0.6405], ["Br", "4a", 0, 0.5019, 0.3865]], "relaxed_in": "r²SCAN+rVV10", "starting_structure": "a calculated one from the Alexandria database"}, "ground_state": {"method": "r²SCAN+rVV10", "program": "dft", "energy_above_hull_meV_per_atom": 77, "magnetic_order": "none"}, "notes_on_the_results": {"notes": ["The remaining notes are on the crystal's structure and ground state.", "The crystal's relaxation moved far from the starting structure."]}, "run_times": {"this_property": ["r²SCAN+rVV10 single point with band energies, 6 runs (18 atoms, 20 k-points): from 17 s (bands at 15 k-points) to 90 s (bands at 320 k-points) on 16 vCPUs (Intel Xeon), summing to 3.7 min.", "BoltzTraP2, band interpolation and Boltzmann transport (18 atoms, 9 bands, 245 irreducible k-points): 8 s on 4 vCPUs (Intel Xeon).", "Together these used 59 vCPU-minutes."]}}